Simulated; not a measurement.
{"film": "amorphous In–Ga–Zn oxide (In:Ga:Zn = 2:3:1)", "defect": "an oxygen vacancy", "method": "Plane-wave PAW DFT in VASP 6.6.1, with the potentials In_d, Ga_d_GW, Zn, O and H, at 450 eV, in a periodic amorphous cell of about 72 metal atoms, made self-consistent at the one k-point (¼, ¼, ¼). Each run begins with a rough one in PBEsol, which in a charged cell gives a BRMIX warning, as it starts from neutral atoms. Every run is a single point at a structure that r²SCAN relaxed in our DFT code, in a cell that a learned potential had quenched. A defect's structure is a minimum from a search about one site. It needn't be the lowest there, nor its charge the stable one. The cell has one defect for about 100 O, and a uniform background cancels any charge. Its O are matched to the perfect film's by the least movement, which also names any vacant site, and a distance from the defect is from the nearest of that site and its H. The O K edge is the absorption of X-rays by one O's 1s electron, in the dipole approximation, as the mean of three polarisations. The cell is made self-consistent, without spin, with a whole 1s electron or half of one taken from that O and from the cell, in the meta-GGA r²SCAN or LAK. With that density held, the empty levels are found at four special k-points. A line's energy is its level, plus the cost in total energy of the whole hole in the same functional, plus one constant for each method, which puts crystalline ZnO's highest peak at 537.6 eV, the median of seven published spectra, which span 1.1 eV. Lines are Gaussians, 1 eV wide at half height, and there are no vibrations or excitations of a second electron. Everything is for 528 to 548 eV. The edge is where the cross-section first reaches 0.25 Mb, the mean energy is weighted by it, and a peak is a maximum that stands out by 3% of the highest. An initial-state shift is the depth of r²SCAN's 1s level with no hole, less the mean in the perfect cell. For that, the levels of the half of the atoms that lie furthest from the defect are aligned with the perfect cell's. The O is the hydroxyl's, or at a vacancy the one within 4 Å whose level the vacancy changes most, up or down. It's compared with the O at the same site of the perfect film. A film's spectrum would be the mean over all its O. The initial-state shifts aren't corrected for the charged defect's periodic images or background. In, Ga and Zn count as bonded to O within 2.65, 2.35 and 2.5 Å, and to H within 2.45, 2.2 and 2.25, and H to O within 1.3.", "film's_making": "The film is modelled by 8 cubic, periodic and stoichiometric cells of 174 atoms, with no surface and no hydrogen of their own. A learned potential cooled each from a melt, at 10 K/ps from 1,900 to 700 K, at no pressure. r²SCAN relaxed the cells to zero pressure, though a cube keeps a shear stress of about 1 GPa, and aged them: it put a vacancy (neutral, and +2) or a proton at each O, or a hydride beside each metal atom, relaxed, undid that and relaxed again, and kept any form that was over 0.04 eV lower with no O–O or metal–metal bond. A wider search can still find lower ones. A sputtered or ALD film isn't made so, and its structure may differ.", "known_errors": "At three sites in r²SCAN with a whole hole, a 3×3×3 mesh in place of the four k-points changed the cross-section by 1% on average, and moved the edge and peaks by at most 0.1 eV, though a faint peak can come or go. No larger cell was tried, and no second code has repeated a spectrum.", "lab_check": "Six measured peaks of crystalline β-Ga₂O₃, In₂O₃ and Mg(OH)₂ were compared with our nearest ones. On the scale that we had fixed beforehand, from the highest peaks of ZnO and MgO, r²SCAN's with a whole hole were 1.0 eV off on average, or 30% of the peaks' spacing, which misses our bar of 15%. That matched different peaks of MgO, so after seeing the spectra we set the scale here on ZnO alone. On it the miss is 0.5 eV (15%) with a whole hole in either functional, which is no fresh test. Half a hole does as well on the oxides, but gives no separate first peak in the hydroxide. The heights weren't checked, and we found no measured spectrum of a film like these or of a defect.", "series": "O K edges: oxygen vacancies in amorphous In–Ga–Zn oxide (In:Ga:Zn = 2:3:1)", "cell": {"name": "cell 7, site 93", "atoms_with_no_defect": "In24 Ga36 Zn12 O102", "side_Å": 12.98, "film's_density_g/cm³": 5.81}, "charge": "+2", "metals_about_the_vacant_site_in_the_perfect_film": "In3", "atoms_within_4_Å_of_the_defect_or_described_below,_by_their_numbers_in_this_cell,_xyz_in_Å": "the vacant site: 0.00 0.00 0.00; O 146: -1.66 -0.65 0.92; In 0: 0.75 -1.59 -1.32; In 3: -2.21 0.25 -0.79; O 142: 1.91 0.21 -1.47; O 128: -1.05 -0.92 -2.16; In 10: 2.22 1.61 0.01; Ga 58: -0.90 -2.22 1.40; O 118: -2.17 2.14 -0.01; O 150: -0.37 -3.05 -0.14; O 166: 0.58 -1.79 2.45; O 165: 1.89 1.51 2.00; O 141: 0.68 3.06 -0.60; Zn 69: 1.11 0.04 3.13; O 102: 2.46 -2.30 -0.26; O 81: 0.37 1.59 -3.18; Ga 56: -1.14 3.35 -0.84; O 169: -1.68 1.85 3.04", "about_this_form": ["A wider search in r²SCAN has since found a lower form at this site and charge."], "O": "atom 128", "is": "the most changed O within 4 Å", "neighbours_(and_how_many_O_each_metal_has)": "Ga at 1.85 Å (4 O), In at 2.09 Å (5 O), In at 2.14 Å (4 O)", "from_the_defect_Å": 2.57, "in_the_perfect_film": "Ga at 1.81 Å (4 O), In at 2.11 Å (5 O), In at 2.18 Å (5 O)", "moved_from_there_Å": 0.27, "initial-state_shift_in_r²SCAN_eV": 0.42, "of_which_the_change_from_the_perfect_film_eV": 0.77, "absorption_in_the_perfect_film": {"cross-section_in_Mb_at_every_0.5_eV_from_528_eV": {"r²SCAN, whole hole": "0.00 0.00 0.00 0.00 0.00 0.01 0.03 0.08 0.24 0.54 0.85 1.02 0.95 0.83 0.76 0.71 0.73 0.77 0.78 0.80 0.75 0.73 0.70 0.60 0.54 0.49 0.43 0.40 0.38 0.34 0.35 0.37 0.35 0.31 0.30 0.33 0.35 0.40 0.43 0.41 0.40", "r²SCAN, half a hole": "0.00 0.00 0.00 0.00 0.01 0.02 0.05 0.13 0.26 0.45 0.72 0.96 0.94 0.77 0.73 0.82 0.86 0.86 0.93 0.94 0.93 0.98 0.92 0.79 0.74 0.64 0.57 0.53 0.46 0.45 0.47 0.44 0.38 0.35 0.36 0.37 0.41 0.46 0.46 0.44 0.47", "LAK, whole hole": "0.00 0.00 0.00 0.00 0.00 0.01 0.03 0.09 0.27 0.56 0.83 0.98 0.93 0.85 0.76 0.69 0.72 0.75 0.73 0.74 0.70 0.68 0.65 0.57 0.52 0.47 0.42 0.40 0.37 0.33 0.34 0.36 0.34 0.30 0.30 0.33 0.36 0.40 0.41 0.39 0.39"}, "peaks_in_eV_(and_Mb)": {"r²SCAN, whole hole": "533.5 (1.02), 537.4 (0.80), 543.6 (0.37)", "r²SCAN, half a hole": "533.7 (0.99), 538.6 (0.99)", "LAK, whole hole": "533.6 (0.98), 536.4 (0.75), 543.5 (0.36)"}, "edge_eV": {"r²SCAN, whole hole": 532.02, "r²SCAN, half a hole": 531.97, "LAK, whole hole": 531.96}, "mean_energy_eV": {"r²SCAN, whole hole": 538.55, "r²SCAN, half a hole": 538.83, "LAK, whole hole": 538.52}}, "absorption_with_the_defect": {"cross-section_in_Mb_at_every_0.5_eV_from_528_eV": {"r²SCAN, whole hole": "0.00 0.00 0.00 0.00 0.00 0.01 0.04 0.10 0.29 0.74 1.07 0.98 0.85 0.77 0.79 0.74 0.70 0.77 0.83 0.80 0.69 0.55 0.52 0.56 0.59 0.60 0.52 0.41 0.37 0.35 0.32 0.32 0.34 0.33 0.30 0.27 0.29 0.32 0.34 0.37 0.39", "r²SCAN, half a hole": "0.00 0.00 0.00 0.00 0.00 0.02 0.07 0.15 0.35 0.67 0.84 0.85 0.85 0.87 0.88 0.84 0.85 0.93 1.02 1.03 0.85 0.71 0.73 0.74 0.76 0.77 0.65 0.53 0.49 0.45 0.41 0.40 0.40 0.37 0.33 0.32 0.34 0.36 0.39 0.42 0.44", "LAK, whole hole": "0.00 0.00 0.00 0.00 0.00 0.01 0.05 0.12 0.35 0.82 1.03 0.89 0.78 0.76 0.81 0.76 0.71 0.76 0.79 0.73 0.63 0.52 0.50 0.54 0.57 0.58 0.50 0.40 0.36 0.35 0.33 0.33 0.34 0.32 0.29 0.27 0.29 0.31 0.34 0.36 0.37"}, "peaks_in_eV_(and_Mb)": {"r²SCAN, whole hole": "533.0 (1.07), 537.1 (0.83), 540.3 (0.60)", "r²SCAN, half a hole": "534.8 (0.88), 537.3 (1.04), 540.3 (0.78)", "LAK, whole hole": "532.9 (1.03), 535.0 (0.81), 536.9 (0.80), 540.4 (0.58)"}, "edge_eV": {"r²SCAN, whole hole": 531.94, "r²SCAN, half a hole": 531.8, "LAK, whole hole": 531.85}, "mean_energy_eV": {"r²SCAN, whole hole": 538.28, "r²SCAN, half a hole": 538.56, "LAK, whole hole": 538.24}}, "change_from_the_perfect_film_eV": {"edge": {"r²SCAN, whole hole": -0.08, "r²SCAN, half a hole": -0.16, "LAK, whole hole": -0.11}, "mean energy": {"r²SCAN, whole hole": -0.27, "r²SCAN, half a hole": -0.27, "LAK, whole hole": -0.28}}, "run_times": ["r²SCAN ground state, with core levels and field gradients, in VASP, 2 runs (173 to 174 atoms): 608 to 748 s each on 16 vCPUs (AMD EPYC).", "r²SCAN single point with a core hole, and its absorption at that density, in VASP, 2 runs (173 to 174 atoms): 2,351 to 2,889 s each on 16 vCPUs (AMD EPYC).", "r²SCAN single point with half a core hole, and its absorption at that density, in VASP, 2 runs (173 to 174 atoms): 2,343 to 2,609 s each on 16 vCPUs (Intel Xeon).", "LAK single point with a core hole, and its absorption at that density, in VASP, 2 runs (173 to 174 atoms): 2,242 to 3,818 s each on 16 vCPUs (AMD EPYC, Intel Xeon).", "LAK ground state, with core levels and field gradients, in VASP, 2 runs (173 to 174 atoms): 839 to 1,134 s each on 16 vCPUs (AMD EPYC, Intel Xeon)."]}